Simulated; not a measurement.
{"film": "amorphous In–Ga–Zn oxide (In:Ga:Zn = 2:1:1)", "defect": "an oxygen vacancy", "method": "Plane-wave PAW DFT in VASP 6.6.1, with the potentials In_d, Ga_d_GW, Zn, O and H, at 450 eV, in a periodic amorphous cell of about 72 metal atoms, made self-consistent at the one k-point (¼, ¼, ¼). Each run begins with a rough one in PBEsol, which in a charged cell gives a BRMIX warning, as it starts from neutral atoms. Every run is a single point at a structure that r²SCAN relaxed in our DFT code, in a cell that a learned potential had quenched. A defect's structure is a minimum from a search about one site. It needn't be the lowest there, nor its charge the stable one. The cell has one defect for about 100 O, and a uniform background cancels any charge. Its O are matched to the perfect film's by the least movement, which also names any vacant site, and a distance from the defect is from the nearest of that site and its H. r²SCAN and LAK are meta-GGAs, and HSE06 is a screened hybrid. A quadrupole coupling, as NMR sees it, is C_Q = eQV_zz/h, where V_zz is the largest principal value in size of the electric field gradient at the nucleus, with the atoms at rest and no spin. η is that tensor's asymmetry, from 0 to 1, and near 1 the sign of C_Q means little. Q is 2.85783 for ²H, −25.58 for ¹⁷O, 772 for ¹¹⁵In, 107 for ⁷¹Ga and 122 for ⁶⁷Zn, in mb (Pyykkö, Mol. Phys. 116, 1328, 2018), the last good to 8%. The cores are frozen, so their polarisation is left out. The atoms described are any H, any hydroxyl's O, the nearest metal to any H on metal and, where electrons are trapped, the nearby metal or pair of metals whose spheres gain most s electrons in r²SCAN. Beside an H, those must also match the metals that hold the electrons in our DFT code. If that leaves no O or no metal, the most changed one is added, which is that within 4 Å whose 1s level the defect moves most, up or down. In, Ga and Zn count as bonded to O within 2.65, 2.35 and 2.5 Å, and to H within 2.45, 2.2 and 2.25, and H to O within 1.3.", "film's_making": "The film is modelled by 8 cubic, periodic and stoichiometric cells of 171 atoms, with no surface and no hydrogen of their own. A learned potential cooled each from a melt, at 10 K/ps from 1,900 to 700 K, at no pressure. r²SCAN relaxed the cells to zero pressure, though a cube keeps a shear stress of about 1 GPa, and aged them: it put a vacancy (neutral, and +2) or a proton at each O, or a hydride beside each metal atom, relaxed, undid that and relaxed again, and kept any form that was over 0.04 eV lower with no O–O or metal–metal bond. A wider search can still find lower ones. A sputtered or ALD film isn't made so, and its structure may differ.", "known_errors": "Against PySCF's r²SCAN with all electrons in 11 small molecules, the gradients at In, Ga and Zn were on average 10 to 12% too small with the usual potentials, and 2 to 4% with semicore ones, which free the next s and p shells. With either they were about 4% too small at O, and 3% too large at H. In four cells of amorphous InGaZnO₄, semicore potentials raised In's by 10%, Ga's by 9% and Zn's by 4%. No value here is corrected for that. In five defects' cells with the usual potentials, a cutoff of 600 eV or four k-points moved an element's in r²SCAN by under 1% on average. No larger cell was tried, and no second code has repeated a film.", "lab_check": "Against seven measured couplings of Zn, Ga and O in crystalline oxides and hydroxides, r²SCAN's median miss was 20%, which misses our bar of 15%, LAK's 20% and HSE06's 18%. r²SCAN's were 20 to 26% too small at three Ga, 43% at the one Zn, and up to 17% too large at three O. With semicore potentials, which we tried afterwards, its median miss was 18%. We found none at In or H, or in a film.", "series": "Quadrupole couplings: oxygen vacancies in amorphous In–Ga–Zn oxide (In:Ga:Zn = 2:1:1)", "cell": {"name": "cell 4, site 159", "atoms_with_no_defect": "In36 Ga18 Zn18 O99", "side_Å": 13.0, "film's_density_g/cm³": 6.1}, "charge": "+2", "metals_about_the_vacant_site_in_the_perfect_film": "In3Zn", "atoms_within_4_Å_of_the_defect_or_described_below,_by_their_numbers_in_this_cell,_xyz_in_Å": "the vacant site: 0.00 0.00 0.00; Zn 67: 1.05 -0.70 1.66; O 93: 0.38 -2.11 0.57; In 20: -1.79 1.33 0.04; O 83: 0.33 -0.50 -2.31; O 165: 2.52 -0.32 0.45; O 138: -2.58 -0.56 -0.56; In 34: 2.16 -0.88 -1.53; In 17: -1.51 -2.44 -0.15; O 86: -0.44 2.83 0.80; O 142: -1.52 1.35 -2.17; Ga 49: 0.24 1.32 -2.78; O 87: -2.12 0.91 2.12; O 152: 1.42 2.35 -1.83; O 120: 0.06 -0.48 3.29; In 4: -1.93 -0.66 -2.82; Zn 59: 3.27 1.35 0.87; O 148: -2.49 -2.23 1.63; Ga 44: 1.27 -3.64 -0.05; O 153: -1.96 -2.74 -2.13", "about_this_form": ["The film doesn't go back once this defect is undone, so its changes include a lasting rearrangement."], "nuclei": [{"nucleus": "¹⁷O of atom 120", "is": "the most changed O within 4 Å", "neighbours_(and_how_many_O_each_metal_has)": "Zn at 1.92 Å (4 O), Zn at 2.08 Å (4 O), In at 2.14 Å (5 O), In at 2.15 Å (5 O)", "from_the_defect_Å": 3.33, "in_the_perfect_film": "Zn at 2.00 Å (5 O), Zn at 2.03 Å (4 O), In at 2.11 Å (5 O), In at 2.19 Å (5 O)", "moved_from_there_Å": 0.07, "in_the_perfect_film_in_r²SCAN": {"C_Q_MHz": 3.03, "η": 0.56}, "C_Q_MHz": {"r²SCAN": 2.19, "LAK": 2.17, "HSE06": 2.18}, "η": {"r²SCAN": 0.64, "LAK": 0.61, "HSE06": 0.69}}, {"nucleus": "⁶⁷Zn of atom 67", "is": "the most changed metal within 4 Å", "neighbours": "O at 1.91, 1.92, 1.94 and 2.04 Å; nearest metal Zn at 2.86 Å", "from_the_defect_Å": 2.08, "in_the_perfect_film": "O at 1.97, 2.00, 2.04, 2.05 and 2.09 Å; nearest metal Zn at 2.90 Å", "moved_from_there_Å": 0.14, "in_the_perfect_film_in_r²SCAN": {"C_Q_MHz": 21.5, "η": 0.46}, "C_Q_MHz": {"r²SCAN": 26.6, "LAK": 27.1, "HSE06": 27.3}, "η": {"r²SCAN": 0.79, "LAK": 0.76, "HSE06": 0.84}}], "other_atoms_within_4_Å": {"columns": "the atom (and its neighbours), its distance from the defect in Å, C_Q in MHz in the perfect film in r²SCAN, the same here in r²SCAN, LAK and HSE06, and η here in r²SCAN", "rows": ["O 93 (InGaZn) 2.22 3.64 3.94 3.62 4.17 0.26", "In 20 (5 O) 2.23 -194 231 227 244 0.27", "O 83 (In2Ga) 2.38 5.28 5.07 4.60 5.39 0.61", "O 165 (In2Zn2) 2.58 -1.99 -1.96 -1.82 -2.08 0.69", "O 138 (In4) 2.70 -2.42 3.29 3.14 3.43 0.51", "In 34 (4 O, was 5 O) 2.79 -297 198 195 208 0.62", "In 17 (5 O) 2.87 -195 345 341 361 0.54", "O 86 (In3, was In4) 2.98 2.76 5.67 5.29 5.95 0.18", "O 142 (In2GaZn) 2.98 2.55 2.04 2.03 2.13 0.51", "Ga 49 (4 O) 3.09 14.4 14.0 14.1 14.5 0.71", "O 87 (In3) 3.13 -3.71 4.09 3.79 4.31 0.76", "O 152 (In2Ga) 3.30 5.41 4.96 4.55 5.25 0.50", "In 4 (6 O) 3.48 -84 -148 -145 -156 0.63", "Zn 59 (4 O) 3.64 -23.8 -22.6 -22.7 -23.7 0.97", "O 148 (In2Ga, was In3Ga) 3.72 3.10 4.05 3.76 4.24 0.80", "Ga 44 (4 O) 3.85 13.4 14.0 14.1 14.3 0.45", "O 153 (In4) 3.99 2.48 -1.24 -1.07 -1.36 0.85"]}, "run_times": ["r²SCAN ground state, with core levels and field gradients, in VASP, 2 runs (170 to 171 atoms): 772 to 924 s each on 16 vCPUs (AMD EPYC, Intel Xeon).", "LAK ground state, with core levels and field gradients, in VASP (170 atoms): 873 s on 16 vCPUs (AMD EPYC).", "HSE06 ground state, with core levels and field gradients, in VASP (170 atoms): 3,785 s on 16 vCPUs (Intel Xeon)."]}